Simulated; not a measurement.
{"kind": "the pinning of a ferroelectric domain wall by a point defect", "material": "BaTiO₃", "phase": "the tetragonal perovskite (P4mm), whose non-polar parent is cubic", "condition": "a bulk crystal with a and b held at SrTiO₃'s measured lattice constant (doi:10.1007/s002690000103) and c relaxed, as in an epitaxial film", "wall": "180° wall on (100)", "defect": "Ta in place of Ti, with a charge of +1", "site": "at (0.5, 0.5, 0.5) of the non-polar parent's cell", "method": "Plane-wave PAW DFT at 0 K, with no applied field and no zero-point energy, in our DFT code, whose builds are named with the runs below. The main method is r²SCAN+rVV10, on whose forces the structures were relaxed. The periodic cell has 180 sites and two walls, and is 35 Å long. Its vectors are held at the clean cell's, midway through a step. The defect repeats every 7.8 Å along the wall, one to 65 Å², and every energy is for that area. A uniform background balances its charge, with no correction. Its images make a charged sheet, whose field can attract a wall that is more polarisable than a domain. One wall was put at 4 places, 3.9 Å apart. At each, the defect began on its own site, wherever the switching had carried that, and its diffusion wasn't searched. Deep in a domain the defect lies 9.7 Å or more from either wall. Each time DFT relaxed it, the learned potential PET-MAD then relaxed 11 shaken copies, and DFT tried the lowest other forms that it found, and those from the wall's other places, if any. A wall's stated distance leaves out any slide or lean of under a fifth of a step. At its lowest place, the host's moves and any empty site count from a clean cell whose wall lies only about there, which can shift them by 0.1 Å or more. A climbing elastic band joins each place to the next. It began on the clean wall's path, and on another too where PET-MAD found a lower one from other orders of the moving rows. The wall was held flat, so that all the rows of atoms in one plane reverse together, and PET-MAD proposed the band's steps. A wall that moves row by row meets lower barriers. The values in r²SCAN, PBEsol, LDA and HSE06 are single points on the main method's structures, which tend to agree better than separate relaxations would. In one test such points' barriers in the LDA and HSE06 changed by 15 mJ/m² with the cell's length, or about a fifth of a typical 180° wall's. Our DFT code's energies are on a shifted 3×3×1 k-mesh, where the relaxations and the images of the bands had 2×2×1, at a cutoff of 540 eV (510 in HSE06). Its search for lower electronic states was on for each of those points, which were closed shells, without spin.", "numerical_checks": "For 55 cases in AlN, GaN and ZnO, a cell of 1.5 or 2 times the area, with longer columns, changed 54 bindings by 0.012 eV on average (7% of their mean size, and 0.15 eV at most, though some under 0.04 eV rose by half or more), and one by 0.22 eV, or 46% (GaN's N vacancy with a charge of +3, which took another form in the wider cell). But the barrier through the defect, less the clean wall's, fell in 46 of the 47 that have one, on average by about 100% of its mean size, and in nine enough to change its sign. For three defects in PbTiO₃, at 2.25 times the area, those two changes were 27% and 87%. For six at HfO₂'s Pbca wall, at twice the area, they were 7% and 104%, and for a charged vacancy the second changed sign. At another of HfO₂'s (010) walls three bindings fell by 8 to 38%, most for a charged vacancy that had held the wall partway through a step. So barriers, and such bindings, hold only for the cell that is named. Other walls of fluorites, and the niobates, hadn't been compared so. In 16 cases VASP's bindings on the same structures differed by 4% on average. Three times as many shaken copies changed none of 15 defects in AlN, HfO₂ and PbTiO₃ by over 1 meV, but shakes can miss a lower form altogether. Only fluorites can have had such starts, and the method says if they did. ", "series": ["The 180° wall on (100), in BaTiO₃, a bulk crystal with a and b held at SrTiO₃'s measured lattice constant (doi:10.1007/s002690000103) and c relaxed, as in an epitaxial film, with a defect at (0.5, 0.5, 0.5) of the non-polar parent's cell, in a supercell of 180 sites, changing the defect"], "lab_check": "No measured barrier or binding energy was found, nor any directly measured wall energy, so those are unchecked. The check on walls' widths was missed. In the main method PbTiO₃'s 90° wall has a width 2ξ of 3.5 Å, against 10 to 15 Å imaged at room temperature (65 to 77% less), and its energy of 70 mJ/m² is 40% above an estimate from those images (both as quoted in arXiv:cond-mat/0109257). Its 180° wall on SrTiO₃'s lattice goes from −90% to +90% in 1.4 cells, against 2 to 3 (arXiv:2209.01912). BaTiO₃'s 90° wall couldn't be compared, since its unstrained tetragonal phase is unstable at 0 K. PbTiO₃'s c/a is 1.086 in the main method and 1.167 in plain r²SCAN, against 1.064 at room temperature (2 and 10% more; doi:10.1107/S2052520616005114). Fe paired with an oxygen vacancy pins walls more than Nb does, as the hardening of PZT suggests (PMC5458888).", "frame": "The wall lies in the xy plane, with the domain A above it and B below, and a step moves it upwards, so that B grows. From the non-polar parent, A's cations are shifted against its anions towards +x, and B's towards −x, and at a 90° wall both towards +z as well. A row is a line of atoms along x.", "meanings": "The binding energy is how far the lowest of the wall's places lies below the defect deep in the domain that it prefers. It's about zero or negative for a defect that repels the wall. The highest climb is the largest rise from any place to a later one as the wall passes, where steps beyond those calculated are taken to have the clean barrier.", "binding_energy_eV": {"r²SCAN+rVV10": 0.006, "r²SCAN": 0.006, "PBEsol": 0.006, "LDA": 0.006, "HSE06": 0.006}, "energy_deep_in_B_less_that_deep_in_A_eV": {"r²SCAN+rVV10": 0.0, "r²SCAN": 0.0, "PBEsol": -0.001, "LDA": 0.0, "HSE06": 0.0}, "clean_wall's_barrier_eV": {"r²SCAN+rVV10": 0.321, "r²SCAN": 0.337, "PBEsol": 0.335, "LDA": 0.378, "HSE06": 0.435}, "barrier_of_the_step_through_the_defect_upwards_and_downwards_eV": {"r²SCAN+rVV10": [0.223, 0.223], "r²SCAN": [0.235, 0.234], "PBEsol": [0.236, 0.235], "LDA": [0.268, 0.267], "HSE06": [0.3, 0.299]}, "highest_climb_to_pass_the_defect_upwards_and_downwards_eV": {"r²SCAN+rVV10": [0.328, 0.328], "r²SCAN": [0.343, 0.343], "PBEsol": [0.341, 0.342], "LDA": [0.384, 0.384], "HSE06": [0.441, 0.441]}, "agreement": "Every method puts the defect's binding energy to the wall within 0.02 of zero. The methods agree on the sign of the barrier of the step through the defect, as the mean of its two directions, less the clean wall's, and span 27% of the largest value. Every method puts the highest climb to pass the defect, in the harder direction, less the clean wall's barrier within 0.02 of zero.", "as_the_wall_passes": {"states": ["defect deep in A", "wall 5.8 Å below the defect", "top of band 1", "wall 1.9 Å below the defect", "top of band 2", "wall 1.9 Å above the defect", "top of band 3", "wall 5.8 Å above the defect", "defect deep in B"], "energies_eV": {"r²SCAN+rVV10": [0.0, 0.0, 0.308, -0.006, 0.216, -0.006, 0.308, -0.001, 0.0], "r²SCAN": [0.0, -0.001, 0.324, -0.006, 0.228, -0.006, 0.323, -0.001, 0.0], "PBEsol": [0.0, -0.001, 0.322, -0.007, 0.229, -0.007, 0.322, -0.001, -0.001], "LDA": [0.0, 0.0, 0.365, -0.006, 0.262, -0.006, 0.365, -0.001, 0.0], "HSE06": [0.0, 0.0, 0.419, -0.006, 0.294, -0.006, 0.418, -0.002, 0.0]}}, "in_r²SCAN+rVV10": {"clean_wall_energy_mJ_per_m2": 18, "single_domain": {"lattice_Å": {"a": 3.905, "c": 4.159}, "tensile_stress_GPa": {"a": -4.9, "c": 0.0}, "change_of_polarisation_as_the_wall_passes_by_Berry_phases_µC_per_cm2": 86.8}, "deep_in_A": {"Ta in place of Ti": {"distances_to_the_nearest_counter_ions_Å": [1.91, 1.96, 1.96, 1.96, 1.96, 2.18], "Bader_charge": 2.96}, "furthest_move_of_a_host_atom": "Ba, by 0.07 Å"}, "deep_in_B": {"Ta in place of Ti": {"distances_to_the_nearest_counter_ions_Å": [1.91, 1.96, 1.96, 1.96, 1.96, 2.18], "Bader_charge": 2.96}, "furthest_move_of_a_host_atom": "Ba, by 0.07 Å"}, "at_the_lowest_of_the_wall's_places": {"Ta in place of Ti": {"distances_to_the_nearest_counter_ions_Å": [1.92, 1.96, 1.96, 1.96, 1.97, 2.17], "Bader_charge": 2.96}, "furthest_move_of_a_host_atom": "O, by 0.08 Å"}}, "from_the_last_filled_level_to_the_first_empty_one_on_the_k-mesh_deep_in_A_deep_in_B_and_at_the_lowest_place_eV": {"r²SCAN+rVV10": [2.51, 2.51, 2.51], "HSE06": [3.6, 3.6, 3.6], "with_the_walls_and_no_defect": {"r²SCAN+rVV10": 2.52, "HSE06": 3.63}}, "structure_in_r²SCAN+rVV10": {"about": "The atoms within 3.9 Å of the defect at the lowest of the wall's places, in Å from it.", "atoms": ["Ta 0.000 0.000 0.000", "O 1.922 0.000 0.006", "O -0.057 0.000 -1.958", "O -0.114 -0.001 1.958", "O -0.116 1.961 -0.002", "O -0.116 -1.962 -0.002", "O -2.168 0.000 -0.002", "Ba 2.057 1.968 -1.986", "Ba 2.057 -1.968 -1.986", "Ba 2.109 1.965 1.983", "Ba 2.109 -1.965 1.983", "Ba -2.109 1.977 1.995", "Ba -2.109 -1.977 1.996", "Ba -2.158 1.975 -1.998", "Ba -2.158 -1.975 -1.998"]}, "run_times": ["r²SCAN+rVV10 relaxation of the unit cell in our DFT code, with starts or steps proposed by the learned potential PET-MAD, and its Berry phases, 2 runs (5 atoms): 30 to 33 s each on 8 vCPUs (AMD EPYC).", "r²SCAN+rVV10 relaxations and elastic bands of a clean wall in our DFT code, with starts or steps proposed by the learned potential PET-MAD (45 atoms): 736 s on 8 vCPUs (AMD EPYC).", "r²SCAN+rVV10 single points in our DFT code, with a search for lower electronic states (45 atoms): 212 s on 8 vCPUs (AMD EPYC).", "r²SCAN+rVV10 relaxations and elastic bands of the clean wall in the defect's cell, in our DFT code, with starts or steps proposed by the learned potential PET-MAD (180 atoms): 3,442 s on 16 vCPUs (AMD EPYC).", "r²SCAN+rVV10 relaxations of the defect with the wall at one place, in our DFT code, with starts or steps proposed by the learned potential PET-MAD, 6 runs (180 atoms): 235 to 551 s each on 16 vCPUs (AMD EPYC, Intel Xeon).", "r²SCAN+rVV10 relaxations in our DFT code, where the defect's forms at the wall's places differed, from each other's: 6 s on 16 vCPUs (AMD EPYC).", "r²SCAN+rVV10 elastic bands of one step of the wall, in our DFT code, with starts or steps proposed by the learned potential PET-MAD, 3 runs (180 atoms): 815 to 1,258 s each on 16 vCPUs (AMD EPYC, Intel Xeon).", "r²SCAN+rVV10 single points in our DFT code, with a search for lower electronic states, 2 runs (180 atoms): 2,652 to 2,923 s each on 16 vCPUs (Intel Xeon, Intel Xeon 6975P-C).", "r²SCAN single points in our DFT code, with a search for lower electronic states, 2 runs (180 atoms): 2,576 to 4,614 s each on 16 vCPUs (Intel Xeon, Intel Xeon 6975P-C).", "PBEsol single points in our DFT code, with a search for lower electronic states, 2 runs (180 atoms): 816 to 1,127 s each on 16 vCPUs (Intel Xeon, Intel Xeon 6975P-C).", "LDA single points in our DFT code, with a search for lower electronic states, 2 runs (180 atoms): 327 to 1,108 s each on 16 vCPUs (AMD EPYC, AMD EPYC 9755).", "HSE06 single points in our DFT code, with a search for lower electronic states, 2 runs (180 atoms): 205 to 360 s each on one H100."]}